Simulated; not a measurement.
{"material": "La₀.₅Bi₀.₅GaO₃/Na₀.₅Ag₀.₅Ta₀.₂₅Nb₀.₇₅O₃ on SrTiO₃(001)", "family": "junctions of perovskite oxides", "design": {"substrate": "SrTiO3", "face": "001", "first": "La0.5Bi0.5GaO3", "second": "Na0.5Ag0.5Ta0.25Nb0.75O3"}, "junction": "La₀.₅Bi₀.₅GaO₃/Na₀.₅Ag₀.₅Ta₀.₂₅Nb₀.₇₅O₃ on SrTiO₃(001)", "structure": "perovskite", "substrate": "SrTiO₃", "face": "(001)", "method": {"program": "dft", "version": "0.2.0 for most permittivities and relaxations of superlattices", "settings": "PAW at 520 eV. Each layer is relaxed in r²SCAN as a strained bulk crystal. Its band edges are those of a dielectric-dependent hybrid, which is PBE0 with its share of exact exchange set once to the inverse of the layer's electronic permittivity in r²SCAN. r²SCAN adds the shifts from a finer k-mesh and from spin–orbit coupling. The potentials at the atoms of an r²SCAN superlattice line up the two layers, whose middles are held while the interfaces relax, and the barriers are the mean of its two interfaces'."}, "check_against_measurements": {"summary": "The barrier for holes was compared with five measured junctions (Schafranek et al., 2011; Treske et al., 2015; Baniecki et al., 2017; Kim et al., 2019; Hoffmann et al., 2026), which are too few for a verdict. Two of the five are photoemission values that their authors think 0.3 and 0.4 eV too small, and two more junctions were left out since laboratories disagree. Its mean error was 0.58 eV in a value, more than the measured values' mean size of 0.34 eV, and 0.43 eV in a change between two junctions, which beats predicting no change (0.73 eV) only through one of the five. Two barriers calculated as 1.1 eV were measured as 0.16 and 0.30 eV, and one calculated as −0.54 eV as 0.15 eV. HSE06, which hadn't been chosen beforehand, did better on the same five, with 0.37 eV in a value and 0.16 eV in a change. The barrier for electrons did worse than predicting no change, with a mean error of 1.2 eV on six junctions, whose values were derived from valence offsets and gaps, or from tunnelling fits that their authors call underestimates (Kim et al., 2017 and 2019; Cho et al., 2021). Alloys and the gaps are unchecked.", "properties": {"barrier for holes": {"bar": "missed, with too few cases, an error in a change of 0.43 eV, against a bar of 0.35 and 0.73 for predicting no change, and an error in a value of 0.58 eV, against a bar of 0.17", "least_change_taken_as_resolved": "0.75 eV"}}, "failed": {"barrier for electrons": "an error in a change of 0.83 eV, against a bar of 0.13 and 0.27 for predicting no change"}}, "warnings": "An alloy is one small ordered cell, the interfaces are undoped, and the atoms don't vibrate. Whether a layer could be grown, or would relax its strain, separate or take another structure, is untested. Each bulk layer keeps a centre of inversion, so a ferroelectric is calculated unpolarised. The superlattice's free planes can polarise. In five junctions with a titanate, barring their moves in the plane changed the r²SCAN line-up by up to 0.05 eV. Relaxed in the DFT code's r²SCAN, eleven alloys' lattice constants lay from 0.1% below to 0.8% above the interpolated ones, so an alloy's strains can be out by that much. Two B cations in equal amounts are in rock-salt order, whose gap may be far from a random alloy's. The layers share an AO plane at one interface and a BO₂ plane at the other, and the barriers are the mean of the two. Those planes leave no charge even where the cations' valences differ, so any electron gas is left out.", "definitions": "The barrier for electrons is the second layer's conduction edge less the first's, and that for holes is the first's valence edge less the second's. Of the four methods, the last is the result, and the only one that the check against measurements speaks of. The substrate only sets the lattice in the plane. Strain is positive under tension, against a lattice that in an alloy is interpolated linearly between calculated ones.", "barriers_from_the_first_layer_into_the_second_eV": {"r²SCAN": {"electrons": -1.977, "holes": -0.132}, "HSE06": {"electrons": -1.968, "holes": 0.116}, "dielectric-dependent hybrid": {"electrons": -2.004, "holes": -0.091}, "that hybrid with spin–orbit coupling": {"electrons": -1.247, "holes": -0.183}}, "calculated_alignment": "straddling (type I)", "layers": [{"material": "La₀.₅Bi₀.₅GaO₃", "is_an_ordered_model_of_an_alloy": true, "strains_along_the_cell_vectors_in_the_plane_percent": [0.49, 0.49], "principal_strains_in_the_plane_percent": [0.49, 0.49], "strain_along_the_growth_percent": -0.27, "mean_bonds_A": {"Ga–O": 1.994}, "mean_B_O_B_angles_degrees": {"in the plane": 155.7, "across the plane": 154.7}, "electronic_permittivity_r2scan": 5.34, "share_of_exact_exchange": 0.187, "orbitals_of_the_edges_r2scan": {"valence": {"O 2p": 0.842, "La 4f": 0.006, "Bi 6s": 0.133}, "conduction": {"O 2s": 0.064, "O 2p": 0.126, "Ga 4p": 0.023, "La 5d": 0.084, "La 4f": 0.074, "Bi 6p": 0.623}}, "gap_eV": {"r²SCAN": 3.876, "HSE06": 4.637, "dielectric-dependent hybrid": 4.872, "that hybrid with spin–orbit coupling": 4.11}, "structure_before_relaxing_A": {"symbols": ["O", "O", "O", "O", "O", "O", "O", "O", "O", "O", "O", "O", "Ga", "Ga", "Ga", "Ga", "La", "Bi", "La", "Bi"], "cell": [[5.524, 0.0, 0.0], [0.0, 5.524, 0.0], [0.0, 0.0, 7.751179]], "positions": [[1.2429, 1.5191, -0.193778], [4.0049, 1.2429, 0.193778], [1.5191, 4.2811, -0.193778], [4.2811, 4.0049, 0.193778], [0.276202, 0.0, 1.937795], [2.485798, 2.762, 1.937795], [1.2429, 1.5191, 4.069367], [4.0049, 1.2429, 3.681812], [1.5191, 4.2811, 4.069367], [4.2811, 4.0049, 3.681812], [-0.276202, 0.0, 5.813384], [3.038202, 2.762, 5.813384], [0.0, 0.0, 0.0], [2.762, 2.762, 0.0], [0.0, 0.0, 3.87559], [2.762, 2.762, 3.87559], [2.762, 0.0, 1.937795], [0.0, 2.762, 1.937795], [2.762, 0.0, 5.813384], [0.0, 2.762, 5.813384]]}, "structure_after_relaxing_A": {"symbols": ["O", "O", "O", "O", "O", "O", "O", "O", "O", "O", "O", "O", "Ga", "Ga", "Ga", "Ga", "La", "Bi", "La", "Bi"], "cell": [[5.524, 0.0, 0.0], [0.0, 5.524, 0.0], [0.0, 0.0, 7.752802]], "positions": [[1.173041, 1.588427, 7.430064], [3.931192, 1.172558, 0.276139], [1.592808, 4.351442, 7.476663], [4.350959, 3.935573, 0.322739], [0.384519, 0.153914, 1.938201], [2.308434, 2.808097, 1.938201], [1.173041, 1.588427, 4.19914], [3.931192, 1.172558, 3.600262], [1.592808, 4.351442, 4.15254], [4.350959, 3.935573, 3.553663], [5.139481, -0.153914, 5.814602], [3.215566, 2.715903, 5.814602], [-0.0, -0.0, -0.0], [2.762, 2.762, -0.0], [-0.0, -0.0, 3.876401], [2.762, 2.762, 3.876401], [2.804099, -0.182263, 1.938201], [-0.015838, 2.518895, 1.938201], [2.719901, 0.182263, 5.814602], [0.015838, 3.005105, 5.814602]]}}, {"material": "Na₀.₅Ag₀.₅Ta₀.₂₅Nb₀.₇₅O₃", "is_an_ordered_model_of_an_alloy": true, "strains_along_the_cell_vectors_in_the_plane_percent": [0.02, 0.02], "principal_strains_in_the_plane_percent": [0.02, 0.02], "strain_along_the_growth_percent": 0.37, "mean_bonds_A": {"Ta–O": 1.986, "Nb–O": 1.989}, "mean_B_O_B_angles_degrees": {"in the plane": 158.6, "across the plane": 160.8}, "electronic_permittivity_r2scan": 6.11, "share_of_exact_exchange": 0.164, "orbitals_of_the_edges_r2scan": {"valence": {"O 2p": 0.421, "Ag 4d": 0.577}, "conduction": {"O 2p": 0.007, "Ta 5d": 0.014, "Nb 4d": 0.969, "Ag 4d": 0.009}}, "gap_eV": {"r²SCAN": 1.767, "HSE06": 2.786, "dielectric-dependent hybrid": 2.778, "that hybrid with spin–orbit coupling": 2.681}, "structure_before_relaxing_A": {"symbols": ["O", "O", "O", "O", "O", "O", "O", "O", "O", "O", "O", "O", "Ta", "Nb", "Nb", "Nb", "Na", "Ag", "Na", "Ag"], "cell": [[5.524, 0.0, 0.0], [0.0, 5.524, 0.0], [0.0, 0.0, 7.810152]], "positions": [[1.2429, 1.5191, -0.195246], [4.0049, 1.2429, 0.195246], [1.5191, 4.2811, -0.195246], [4.2811, 4.0049, 0.195246], [0.276211, 0.0, 1.952538], [2.485789, 2.762, 1.952538], [1.2429, 1.5191, 4.100322], [4.0049, 1.2429, 3.709829], [1.5191, 4.2811, 4.100322], [4.2811, 4.0049, 3.709829], [-0.276211, 0.0, 5.857614], [3.038211, 2.762, 5.857614], [0.0, 0.0, 0.0], [2.762, 2.762, 0.0], [0.0, 0.0, 3.905076], [2.762, 2.762, 3.905076], [2.762, 0.0, 1.952538], [0.0, 2.762, 1.952538], [2.762, 0.0, 5.857614], [0.0, 2.762, 5.857614]]}, "structure_after_relaxing_A": {"symbols": ["O", "O", "O", "O", "O", "O", "O", "O", "O", "O", "O", "O", "Ta", "Nb", "Nb", "Nb", "Na", "Ag", "Na", "Ag"], "cell": [[5.524, 0.0, 0.0], [0.0, 5.524, 0.0], [0.002198, -0.002028, 7.839955]], "positions": [[1.206477, 1.552732, 7.507683], [3.917908, 1.155009, 0.014927], [1.60829, 4.366963, 7.825027], [4.319721, 3.969241, 0.332271], [0.215492, 0.253299, 1.958582], [2.49097, 2.572243, 1.960059], [1.201392, 1.560238, 4.252045], [3.912592, 1.148442, 3.904921], [1.613605, 4.37353, 3.935033], [4.324805, 3.961734, 3.58791], [5.310706, -0.255327, 5.881373], [3.035228, 2.949729, 5.879896], [-0.0, 0.0, 0.0], [2.762, 2.762, 0.0], [0.001099, -0.001014, 3.919977], [2.763099, 2.760986, 3.919977], [2.780898, -0.02697, 1.963254], [0.037414, 2.722632, 1.962216], [2.7453, 0.024942, 5.876701], [-0.035216, 2.799341, 5.877739]]}}], "superlattice": {"thicknesses_A": {"La₀.₅Bi₀.₅GaO₃": 21.3, "Na₀.₅Ag₀.₅Ta₀.₂₅Nb₀.₇₅O₃": 25.5}, "atoms_held": [1, 3, 6, 8, 11, 14, 17, 20, 23, 26, 29, 31, 34, 36, 39, 42, 45, 48, 51, 53, 56, 59, 63, 66, 70, 73, 76, 79, 82, 85, 89, 92, 95, 98, 102, 105, 108, 111, 115, 118], "structure_before_relaxing_A": {"symbols": ["O", "O", "O", "O", "O", "O", "O", "O", "O", "O", "O", "O", "O", "O", "O", "O", "O", "O", "O", "O", "O", "O", "O", "O", "O", "O", "O", "O", "O", "O", "O", "O", "O", "Ga", "Ga", "Ga", "Ga", "Ga", "Ga", "Ga", "Ga", "Ga", "Ga", "Ga", "La", "La", "La", "Bi", "Bi", "Bi", "La", "La", "Bi", "Bi", "Bi", "O", "O", "O", "O", "O", "O", "O", "O", "O", "O", "O", "O", "O", "O", "O", "O", "O", "O", "O", "O", "O", "O", "O", "O", "O", "O", "O", "O", "O", "O", "O", "O", "O", "O", "O", "O", "O", "O", "O", "Ta", "Ta", "Ta", "Nb", "Nb", "Nb", "Nb", "Nb", "Nb", "Nb", "Nb", "Nb", "Nb", "Na", "Na", "Na", "Ag", "Ag", "Ag", "Na", "Na", "Na", "Na", "Ag", "Ag", "Ag"], "cell": [[5.524, 0.0, 0.0], [0.0, 5.524, 0.0], [0.007144, -0.006591, 46.800059]], "positions": [[1.180184, 1.581836, 46.477321], [1.173041, 1.588427, 7.430064], [1.173041, 1.588427, 15.182866], [3.931192, 1.172558, 8.028941], [3.931192, 1.172558, 15.781743], [1.599952, 4.344851, 46.52392], [1.592808, 4.351442, 7.476663], [1.592808, 4.351442, 15.229465], [4.350959, 3.935573, 8.075541], [4.350959, 3.935573, 15.828343], [0.384519, 0.153914, 1.938201], [0.384519, 0.153914, 9.691003], [0.384519, 0.153914, 17.443805], [2.308434, 2.808097, 1.938201], [2.308434, 2.808097, 9.691003], [2.308434, 2.808097, 17.443805], [1.173041, 1.588427, 4.19914], [1.173041, 1.588427, 11.951942], [1.173041, 1.588427, 19.704744], [3.931192, 1.172558, 3.600262], [3.931192, 1.172558, 11.353064], [3.931192, 1.172558, 19.105866], [1.592808, 4.351442, 4.15254], [1.592808, 4.351442, 11.905342], [1.592808, 4.351442, 19.658144], [4.350959, 3.935573, 3.553663], [4.350959, 3.935573, 11.306465], [4.350959, 3.935573, 19.059267], [5.139481, 5.370086, 5.814602], [5.139481, 5.370086, 13.567404], [3.215566, 2.715903, 5.814602], [3.215566, 2.715903, 13.567404], [3.215566, 2.715903, 21.320206], [0.0, 0.0, -0.0], [5.524, 0.0, 7.752802], [5.524, 0.0, 15.505604], [2.762, 2.762, 7.752802], [2.762, 2.762, 15.505604], [5.524, 0.0, 3.876401], [5.524, 0.0, 11.629203], [5.524, 0.0, 19.382005], [2.762, 2.762, 3.876401], [2.762, 2.762, 11.629203], [2.762, 2.762, 19.382005], [2.804099, 5.341737, 1.938201], [2.804099, 5.341737, 9.691003], [2.804099, 5.341737, 17.443805], [5.508162, 2.518895, 1.938201], [5.508162, 2.518895, 9.691003], [5.508162, 2.518895, 17.443805], [2.719901, 0.182263, 5.814602], [2.719901, 0.182263, 13.567404], [0.015838, 3.005105, 5.814602], [0.015838, 3.005105, 13.567404], [0.015838, 3.005105, 21.320206], [1.204829, 1.554253, 22.947922], [1.207027, 1.552225, 30.787877], [1.209225, 1.550197, 38.627832], [3.918458, 1.154502, 23.295121], [3.920656, 1.152474, 31.135076], [3.922854, 1.150446, 38.975031], [3.917908, 1.155009, 0.014927], [1.606642, 4.368484, 23.265266], [1.60884, 4.366456, 31.105221], [1.611038, 4.364428, 38.945176], [4.320271, 3.968734, 23.612465], [4.322469, 3.966706, 31.45242], [4.324667, 3.964678, 39.292375], [4.319721, 3.969241, 0.332271], [0.216042, 0.252792, 25.238776], [0.21824, 0.250764, 33.078731], [0.220438, 0.248736, 40.918686], [2.49152, 2.571736, 25.240253], [2.493718, 2.569708, 33.080208], [2.495916, 2.56768, 40.920163], [1.201942, 1.559731, 27.532239], [1.20414, 1.557703, 35.372194], [1.206338, 1.555675, 43.212149], [3.913142, 1.147935, 27.185115], [3.91534, 1.145907, 35.02507], [3.917538, 1.143879, 42.865025], [1.614155, 4.373023, 27.215227], [1.616353, 4.370995, 35.055182], [1.618551, 4.368967, 42.895137], [4.325355, 3.961227, 26.868104], [4.327553, 3.959199, 34.708059], [4.329751, 3.957171, 42.548014], [5.309058, 5.270194, 21.321612], [5.311256, 5.268166, 29.161567], [5.313454, 5.266138, 37.001522], [5.315652, 5.26411, 44.841477], [3.035778, 2.949222, 29.16009], [3.037976, 2.947194, 37.000045], [3.040174, 2.945166, 44.84], [5.52455, -0.000507, 23.280194], [5.526748, -0.002535, 31.120149], [5.528946, -0.004563, 38.960104], [2.76255, 2.761493, 23.280194], [2.764748, 2.759465, 31.120149], [2.766946, 2.757437, 38.960104], [2.762, 2.762, 0.0], [5.525649, -0.001521, 27.200171], [5.527847, -0.003549, 35.040126], [5.530045, -0.005577, 42.880081], [2.763649, 2.760479, 27.200171], [2.765847, 2.758451, 35.040126], [2.768045, 2.756423, 42.880081], [2.781448, 5.496523, 25.243448], [2.783646, 5.494495, 33.083403], [2.785844, 5.492467, 40.923358], [0.037964, 2.722125, 25.24241], [0.040162, 2.720097, 33.082365], [0.04236, 2.718069, 40.92232], [2.743652, 0.026463, 21.31694], [2.74585, 0.024435, 29.156895], [2.748048, 0.022407, 36.99685], [2.750246, 0.020379, 44.836805], [5.489334, 2.798834, 29.157933], [5.491532, 2.796806, 36.997888], [5.49373, 2.794778, 44.837843]]}, "structure_after_relaxing_A": {"symbols": ["O", "O", "O", "O", "O", "O", "O", "O", "O", "O", "O", "O", "O", "O", "O", "O", "O", "O", "O", "O", "O", "O", "O", "O", "O", "O", "O", "O", "O", "O", "O", "O", "O", "Ga", "Ga", "Ga", "Ga", "Ga", "Ga", "Ga", "Ga", "Ga", "Ga", "Ga", "La", "La", "La", "Bi", "Bi", "Bi", "La", "La", "Bi", "Bi", "Bi", "O", "O", "O", "O", "O", "O", "O", "O", "O", "O", "O", "O", "O", "O", "O", "O", "O", "O", "O", "O", "O", "O", "O", "O", "O", "O", "O", "O", "O", "O", "O", "O", "O", "O", "O", "O", "O", "O", "O", "Ta", "Ta", "Ta", "Nb", "Nb", "Nb", "Nb", "Nb", "Nb", "Nb", "Nb", "Nb", "Nb", "Na", "Na", "Na", "Ag", "Ag", "Ag", "Na", "Na", "Na", "Na", "Ag", "Ag", "Ag"], "cell": [[5.524, 0.0, 0.0], [0.0, 5.524, 0.0], [0.007144, -0.006591, 46.800059]], "positions": [[1.277391, 1.506343, 46.577389], [1.173041, 1.588427, 7.430064], [1.155716, 1.601648, 15.213588], [3.931192, 1.172558, 8.028941], [3.914312, 1.160878, 15.784375], [1.614416, 4.342065, 46.639108], [1.592808, 4.351442, 7.476663], [1.582227, 4.349257, 15.220332], [4.350959, 3.935573, 8.075541], [4.332509, 3.952823, 15.812343], [0.377008, 0.167339, 1.953263], [0.384519, 0.153914, 9.691003], [0.387045, 0.148192, 17.442168], [2.353407, 2.782783, 1.959759], [2.308434, 2.808097, 9.691003], [2.342291, 2.842683, 17.449336], [1.184488, 1.59146, 4.208025], [1.173041, 1.588427, 11.951942], [1.11732, 1.658583, 19.562151], [3.977483, 1.219064, 3.584024], [3.931192, 1.172558, 11.353064], [3.963731, 1.204258, 19.051383], [1.600397, 4.364617, 4.154281], [1.592808, 4.351442, 11.905342], [1.528291, 4.318665, 19.725264], [4.342211, 3.950718, 3.589972], [4.350959, 3.935573, 11.306465], [4.395885, 3.902557, 19.164432], [5.139722, 5.377963, 5.819333], [5.139481, 5.370086, 13.567404], [3.214874, 2.711696, 5.822152], [3.215566, 2.715903, 13.567404], [3.107241, 2.69067, 21.347369], [-0.008895, -0.052883, -0.055789], [5.524, 0.0, 7.752802], [5.513476, -0.01853, 15.50389], [2.762, 2.762, 7.752802], [2.77663, 2.771979, 15.509946], [5.53063, -0.014822, 3.879461], [5.524, -0.0, 11.629203], [5.52114, 0.069754, 19.417204], [2.752146, 2.781507, 3.885808], [2.762, 2.762, 11.629203], [2.783788, 2.725993, 19.403204], [2.784378, 5.383342, 1.932659], [2.804099, 5.341737, 9.691003], [2.810837, 5.33616, 17.483873], [5.454186, 2.47351, 1.997405], [5.508162, 2.518895, 9.691003], [5.562305, 2.467606, 17.400982], [2.721321, 0.184197, 5.819286], [2.719901, 0.182263, 13.567404], [0.004743, 3.001754, 5.824633], [0.015838, 3.005105, 13.567404], [0.083584, 3.104934, 20.991307], [1.195188, 1.543629, 22.961916], [1.207027, 1.552225, 30.787877], [1.213723, 1.547571, 38.617949], [3.894442, 1.130767, 23.50588], [3.920656, 1.152474, 31.135076], [3.939734, 1.174792, 38.996819], [4.049835, 1.285059, 0.33974], [1.543701, 4.299729, 23.044254], [1.60884, 4.366456, 31.105221], [1.628256, 4.374775, 38.915978], [4.34016, 3.935687, 23.54987], [4.322469, 3.966706, 31.45242], [4.314054, 3.960789, 39.30461], [4.262662, 4.020057, 0.417282], [0.336218, 0.155207, 25.236981], [0.21824, 0.250764, 33.078731], [0.261811, 0.196566, 40.923988], [2.434224, 2.743215, 25.247052], [2.493718, 2.569708, 33.080208], [2.432792, 2.582788, 40.905318], [1.193952, 1.59234, 27.524928], [1.20414, 1.557703, 35.372194], [1.18269, 1.521048, 43.239496], [3.931521, 1.175065, 27.094144], [3.91534, 1.145907, 35.02507], [3.860609, 1.083648, 42.750259], [1.668237, 4.424336, 27.316816], [1.616353, 4.370995, 35.055182], [1.594754, 4.309948, 42.994449], [4.356067, 3.971951, 26.867843], [4.327553, 3.959199, 34.708059], [4.318882, 3.906425, 42.543518], [5.147701, 5.410986, 21.349081], [5.279257, 5.302162, 29.159308], [5.313454, 5.266138, 37.001522], [5.18353, 5.323166, 44.84825], [3.052916, 2.926047, 29.159629], [3.037976, 2.947194, 37.000045], [3.147375, 2.748297, 44.810119], [5.506962, 0.110759, 23.29328], [5.526748, -0.002535, 31.120149], [5.49226, -0.068715, 39.017674], [2.798586, 2.826852, 23.261758], [2.764748, 2.759465, 31.120149], [2.70267, 2.720999, 38.905311], [2.722274, 2.767846, -0.14863], [5.573372, -0.14232, 27.197817], [5.527847, -0.003549, 35.040126], [5.464917, 0.098029, 42.984482], [2.741622, 2.641669, 27.200731], [2.765847, 2.758451, 35.040126], [2.767295, 2.84195, 42.7778], [2.789831, 5.403551, 25.290778], [2.783646, 5.494495, 33.083403], [2.727162, 5.515626, 40.889874], [0.015924, 2.678689, 25.24734], [0.040162, 2.720097, 33.082365], [1.6e-05, 2.667552, 40.916298], [2.745371, 0.187884, 21.272454], [2.786619, -0.024409, 29.190815], [2.748048, 0.022407, 36.99685], [2.698696, 0.100323, 44.777486], [5.467344, 2.774404, 29.171283], [5.491532, 2.796806, 36.997888], [5.557893, 2.835948, 44.898732]]}}, "run_times": ["r²SCAN relaxation of a strained layer in the DFT code, 4 runs (20 atoms): 35 to 88 s each on 16 vCPUs (AMD EPYC, Intel Xeon).", "r²SCAN bands and permittivity of a strained layer in the DFT code, 2 runs (20 atoms): 105 to 183 s each on 16 vCPUs (AMD EPYC, Intel Xeon).", "r²SCAN, HSE06, dielectric-dependent hybrid and spin–orbit levels of a strained layer in the DFT code, 2 runs (20 atoms): 174 to 190 s each on 16 vCPUs (AMD EPYC, Intel Xeon).", "r²SCAN relaxation of the superlattice (120 atoms): 488 s on 16 vCPUs (Intel Xeon)."]}